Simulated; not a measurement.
{"formula": "BaH2S8", "space_group": "P-1", "property": "spin–orbit splittings at the band edges", "method": {"name": "r²SCAN with spin–orbit coupling", "program": "dft", "known_error": "In our tests on 11 semiconductors with no atom heavier than tellurium, r²SCAN's split-off energies were typically 5% under the measured ones (in Carrier and Wei, arXiv:cond-mat/0403409), while its gaps are usually too narrow, and its spin splittings have had only one test against measurement (Sakano et al., arXiv:1205.3005)."}, "notes": ["The bands, and so the gap, were made self-consistent with spin–orbit coupling, with no atom moved.", "The crystal has an inversion, which with time reversal keeps every level twofold, so no band's spins are split.", "Coordinates of k are in the reciprocal axes of the conventional cell.", "The remaining notes are on the crystal's structure and ground state.", "The gap in r²SCAN+rVV10 is typically 20 to 30% too narrow, by our tests."], "values": {"r²SCAN_gap_without_the_coupling_eV": 2.2, "r²SCAN_gap_with_the_coupling_eV": 2.19, "valence_top_at": "near k = (0.25, 0.29, 0.38)", "conduction_bottom_at": "near k = (−0.02, 0.15, 0.4)", "valence_spin_splitting_meV": 0, "valence_spin_splitting_coefficient_α_eV_Å": 0, "conduction_spin_splitting_meV": 0, "conduction_spin_splitting_coefficient_α_eV_Å": 0}, "structure": {"cell": {"a": 4.609, "b": 5.242, "c": 10.997, "alpha": 84.07, "beta": 80.76, "gamma": 74.1}, "sites": [["Ba", "1a", 0, 0, 0], ["H", "2i", 0.061, 0.9076, 0.6952], ["S", "2i", 0.163, 0.1583, 0.3506], ["S", "2i", 0.2424, 0.3253, 0.7429], ["S", "2i", 0.3988, 0.7729, 0.3963], ["S", "2i", 0.3969, 0.4011, 0.8985]], "relaxed_in": "r²SCAN+rVV10", "starting_structure": "a calculated one from the Alexandria database"}, "ground_state": {"method": "r²SCAN+rVV10", "program": "dft", "energy_above_hull_meV_per_atom": 76, "magnetic_order": "none"}, "notes_on_the_results": {"notes": ["Without the coupling, neither edge is a threefold level that lies clear of the other bands, so no split-off energy is given."]}, "run_times": {"this_property": ["r²SCAN single point (11 atoms, 40 k-points): 7 s on 4 vCPUs (Intel Xeon).", "r²SCAN single point (11 atoms, 160 k-points): 16 s on 16 vCPUs (Intel Xeon).", "r²SCAN single point with band energies (11 atoms, 40 k-points, bands at 159 k-points): 9 s on 16 vCPUs (Intel Xeon).", "r²SCAN single point with band energies, 2 runs (11 atoms, 40 k-points, bands at 45 k-points): 14 to 17 s each on 4 vCPUs (Intel Xeon).", "r²SCAN+SOC single point with band energies (11 atoms, 40 k-points, with a search for the band edges over many further k-points): 15 s on 16 vCPUs (Intel Xeon).", "Together these used 13 vCPU-minutes."]}}